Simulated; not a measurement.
{"formula": "SrCO3", "space_group": "Pmmn", "property": "effective masses", "method": {"name": "r²SCAN without spin–orbit coupling or phonons, as the bare bands' conductivity masses, averaged over each edge's carriers at 300 K", "program": "The DFT code and BoltzTraP2 26.3.1", "known_error": "In our tests against HSE06 with spin–orbit coupling, r²SCAN's mean masses were 8% off for the electrons of 12 semiconductors and 13% off for the holes of nine, which were mostly too light."}, "notes": ["A carrier's mass is the harmonic mean over directions.", "The distance to the next band is the least at one k-point, among the states within 0.1 eV of the edge.", "Coordinates of k are in the reciprocal axes of the conventional cell.", "The remaining notes are on the crystal's structure and ground state.", "The gap in r²SCAN is typically 20 to 30% too narrow, by our tests."], "caution": "Some of these results are doubtful; see the notes after them.", "structure": {"origin_choice": 2, "cell": {"a": 5.014, "b": 5.212, "c": 4.449}, "sites": [["Sr", "2a", 0.25, 0.25, 0.1191], ["C", "2b", 0.25, 0.75, 0.4941], ["O", "2b", 0.25, 0.75, 0.2034], ["O", "4e", 0.25, 0.5356, 0.6361]], "relaxed_in": "r²SCAN", "starting_structure": "a calculated one from the Open Quantum Materials Database"}, "values": {"electron_mass_mₑ": 2.8, "electron_masses_by_direction_mₑ": {"along c": 2.4, "along a": 2.9, "along b": 3.3}, "electron_density_of_states_mass_mₑ": 9.5, "effective_density_of_conduction_states_at_300_K_per_cm3": 7.3e+20, "conduction_bottom_at": "near k = (0.47, 0, 0)", "distance_to_the_next_conduction_band_eV": 0.0, "hole_mass_mₑ": 1.8, "hole_masses_by_direction_mₑ": {"along c": 1.1, "along b": 1.4, "along a": 14}, "hole_density_of_states_mass_mₑ": 2.7, "effective_density_of_valence_states_at_300_K_per_cm3": 1.1e+20, "valence_top_at": "zone-boundary point k = (0, 0, 0.5)", "distance_to_the_next_valence_band_eV": 0.0}, "ground_state": {"method": "r²SCAN", "program": "dft", "energy_above_hull_meV_per_atom": 91, "magnetic_order": "none"}, "notes_on_the_results": {"notes": ["The conduction band comes within 0.02 eV of its bottom at a point near k = (0.21, 0.3, 0) too.", "HSE06 puts a band edge in another valley, so the masses may differ from these.", "The remaining notes are on the crystal's structure and ground state.", "The crystal lies 91 meV per atom above another structure of this formula, a measured one (COD 9008198) in space group Pnma."]}, "run_times": {"this_property": ["r²SCAN single point with band energies, 3 runs (10 atoms, 96 k-points): from 3 s (bands at 1 k-point) to 5 s (bands at 105 k-points) on 4 vCPUs (AMD EPYC), summing to 13 s.", "r²SCAN single point with band energies, 4 runs (10 atoms, 96 k-points): from 5 s (bands at 290 k-points) to 8 s (bands at 320 k-points) on 16 vCPUs (AMD EPYC), summing to 27 s.", "BoltzTraP2, band interpolation and Boltzmann transport (10 atoms, 4 bands, 693 irreducible k-points): 39 s on 4 vCPUs (AMD EPYC).", "Together these used 11 vCPU-minutes."]}}